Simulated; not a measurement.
{"formula": "La4GaTeSe2", "space_group": "P2/m", "property": "relaxed structure and formation energy", "method": {"name": "r²SCAN+rVV10", "program": "dft"}, "notes": ["A learned potential took the relaxation's first steps, and DFT finished it. No distortion of lower symmetry was looked for, except any that an order of spins or orbitals brings, so the crystal may be unstable against one.", "The values with spin–orbit coupling rest on a further run, with no atom moved. All the others leave it out.", "The hull is built from a list of measured and predicted phases of these elements, in the same method. Most of those were relaxed by a learned potential and then loosely by DFT, which in a few left the potential's cell as it was.", "The states at the Fermi level are averaged over about 0.1 eV.", "A label such as La1 counts that element's sites, in the structure's order.", "Our list of phases has no other structure of this formula, so none was compared."], "values": {"formation_energy_eV_per_atom": -1.749, "energy_above_hull_meV_per_atom": 50, "cohesive_energy_eV_per_atom": 5.23, "band_gap_eV": 0.0, "states_at_fermi_level_per_eV_per_atom": 0.56, "unenhanced_sommerfeld_coefficient_mJ_per_K2_per_mol_of_atoms": 1.31, "density_g_per_cm3": 6.22, "volume_Å3_per_atom": 30.42, "magnetic_order": "none", "formation_energy_with_spin_orbit_eV_per_atom": -1.748, "band_gap_with_spin_orbit_eV": 0.0, "states_at_fermi_level_with_spin_orbit_per_eV_per_atom": 0.55, "dimensions_of_bonding": 3, "is_polar": false, "nearest_neighbours_Å": {"La–Se": 3.05, "La–Ga": 3.08, "La–Te": 3.19}, "neighbours": {"La1": "3 Se (2 at 3.05 and 1 at 3.18 Å), 1 Ga at 3.08 Å and 2 Te at 3.20 Å", "La2": "3 Se (1 at 3.07 and 2 at 3.14 Å), 2 Ga at 3.11 Å and 1 Te at 3.19 Å [LaSe₃Te, with angles of 88, 91 and 179°]", "Ga": "6 La (2 at 3.08 and 4 at 3.11 Å) [octahedron]", "Te": "6 La (2 at 3.19 and 4 at 3.20 Å)", "Se1": "6 La (4 at 3.05 and 2 at 3.07 Å)", "Se2": "6 La (4 at 3.14 and 2 at 3.18 Å)"}, "lowest_mixture_of_other_formulas": [{"formula": "La4GaSe3", "space_group": "Pm-3m", "share_of_atoms": 0.667, "formation_energy_eV_per_atom": -1.908, "structure_is_from": "Alexandria"}, {"formula": "La6GaTe5", "space_group": "C2/m", "share_of_atoms": 0.289, "formation_energy_eV_per_atom": -1.68, "structure_is_from": "Alexandria"}, {"formula": "La3Ga2", "space_group": "C2/c", "share_of_atoms": 0.022, "formation_energy_eV_per_atom": -0.59, "structure_is_by_analogy": true}, {"formula": "La2Ga2Te", "space_group": "R-3m", "share_of_atoms": 0.022, "formation_energy_eV_per_atom": -1.283, "structure_is_by_analogy": true}], "energy_above_that_mixture_meV_per_atom": 50}, "structure": {"cell": {"a": 7.641, "b": 4.343, "c": 7.744, "beta": 108.77}, "sites": [["La", "2m", 0.2577, 0, 0.7658], ["La", "2n", 0.2526, 0.5, 0.243], ["Ga", "1a", 0, 0, 0], ["Te", "1f", 0, 0.5, 0.5], ["Se", "1e", 0.5, 0.5, 0], ["Se", "1g", 0.5, 0, 0.5]], "relaxed_in": "r²SCAN+rVV10", "before_relaxation": {"source": "a calculated one from the Alexandria database", "space_group": "P2/m", "cell": {"a": 7.667, "b": 4.359, "c": 7.762, "beta": 108.78}, "sites": [["La", "2m", 0.26, 0, 0.7653], ["La", "2n", 0.2546, 0.5, 0.2447], ["Ga", "1a", 0, 0, 0], ["Te", "1f", 0, 0.5, 0.5], ["Se", "1e", 0.5, 0.5, 0], ["Se", "1g", 0.5, 0, 0.5]]}}, "notes_on_the_results": {"notes": ["Through its 2 Te and 3 Se, La1 shares edges with 8 La, and corners with 9 La (La–Se/Te–La 88 to 180°). Through its 1 Te and 3 Se, La2 shares edges with 5 La, and corners with 10 La (La–Se/Te–La 88 to 180°). That count leaves out Ga.", "The formation energy is relative to double hcp La, α-Ga, trigonal Te and trigonal Se.", "No lower state came from starting with parallel spins. The first, coarse run had moments, which died in the relaxation."], "on_the_method": {"known_error": "On compounds with a large volume per atom in our tests, it missed measured formation enthalpies by 0.06 eV per atom and volumes by 1.7% on average. Its competing phases and elements may have used any of our builds. Put on one zero, their energies agreed within 0.13 meV per atom in nine of ten, but about one magnetic run in fifty ended in another state."}}, "run_times": {"relaxation_and_ground_state": ["The learned potential PET-MAD, first guess at the structure, which DFT may not use (8 atoms): 19 s on 4 vCPUs (AMD EPYC).", "r²SCAN+rVV10 single point, 2 runs (8 atoms): 14 s (140 k-points, light settings) and 19 s (36 k-points, spin-polarised) on 4 vCPUs (AMD EPYC).", "r²SCAN+rVV10 single point, 3 runs (8 atoms): from 10 s (140 k-points, spin-polarised, light settings) to 13 s (384 k-points) on 16 vCPUs (AMD EPYC), summing to 33 s.", "r²SCAN+rVV10 relaxation, 2 runs (8 atoms, 144 k-points, spin-polarised, 5 steps): 22 to 24 s each on 16 vCPUs (AMD EPYC).", "r²SCAN+rVV10 single point with band energies (8 atoms, 200 k-points, bands at 265 k-points): 17 s on 16 vCPUs (AMD EPYC).", "r²SCAN+rVV10 single point with density of states (8 atoms, 80 k-points, 640-point k-mesh for the density of states): 11 s on 16 vCPUs (AMD EPYC).", "r²SCAN+rVV10+SOC single point with density of states (8 atoms, 80 k-points, 640-point k-mesh for the density of states): 39 s on 16 vCPUs (AMD EPYC).", "Together these used 42 vCPU-minutes."]}}